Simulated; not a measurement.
{"formula": "BaSeS", "space_group": "Cmcm", "property": "dielectric response", "method": {"name": "r²SCAN perturbation theory for the field, and r²SCAN+rVV10 finite displacements for the vibrations, at 0 K", "program": "dft", "known_error": "In our tests against measurements, in r²SCAN, electronic permittivities of main-group and closed-shell compounds were typically 4% too high (65 crystals), and static ones under 20 were 4% off (85, mostly measured at room temperature)."}, "notes": ["In our tests on crystals that have gaps under 1.5 eV and no Pb or Bi, the electronic permittivity was up to 40% off.", "The indices and the reflectance, at normal incidence, hold well below the gap and above the vibrations, and the polarisability is by Clausius and Mossotti's relation. A single permittivity is a mean over directions, and the single index and the reflectance follow from the mean electronic permittivity. The principal indices are listed lowest first, and the birefringence is their spread.", "Tensors have x along a and y in the plane of a and b, and a Born tensor is that of the atom at its site's listed position, with a row for each direction of the field.", "The listed frequencies are harmonic, at Γ and transverse, with each degenerate set given once. Stability away from Γ wasn't calculated.", "The remaining notes are on the crystal's structure and ground state.", "The gap in r²SCAN+rVV10 is typically 20 to 30% too narrow, by our tests."], "caution": "Some of these results are doubtful; see the notes after them.", "values": {"static_permittivity": 11.5, "electronic_permittivity": 5.32, "ionic_permittivity": 6.22, "refractive_index": 2.31, "principal_refractive_indices": [2.113, 2.292, 2.497], "birefringence": 0.385, "reflectance_below_the_gap": 0.156, "electronic_polarisability_Å3_per_formula_unit": 12.8, "static_permittivity_tensor": [[10.7, 0, 0], [0, 12.7, 0], [0, 0, 11.3]], "electronic_permittivity_tensor": [[4.46, 0, 0], [0, 6.24, 0], [0, 0, 5.25]], "born_charges_e": [{"site": "Ba", "mean": 2.8, "tensor": [[3.07, 0, 0], [0, 2.39, 0], [0, 0, 2.94]]}, {"site": "Se", "mean": -0.8, "tensor": [[-1.51, 0, 0], [0, 0.26, 0], [0, 0, -1.14]]}, {"site": "S", "mean": -2.0, "tensor": [[-1.56, 0, 0], [0, -2.65, 0], [0, 0, -1.8]]}], "infrared_active_frequencies_cm-1": [62, 90, 90, 130, 134, 365], "permittivity_that_each_adds": [0.08, 1.91, 0.59, 1.93, 1.48, 0.24], "other_optical_frequencies_cm-1": [9, 13, 64, 66, 82, 121, 138, 140, 383], "highest_polar_longitudinal_frequency_cm-1": 387}, "structure": {"cell": {"a": 4.366, "b": 19.017, "c": 4.361}, "sites": [["Ba", "4c", 0, 0.1399, 0.25], ["Se", "4c", 0, 0.4325, 0.25], ["S", "4c", 0, 0.3127, 0.25]], "relaxed_in": "r²SCAN+rVV10", "starting_structure": "a calculated one from the Alexandria database"}, "ground_state": {"method": "r²SCAN+rVV10", "program": "dft", "energy_above_hull_meV_per_atom": 55, "magnetic_order": "none"}, "notes_on_the_results": {"notes": ["Light that passes straight through the layers has indices of 2.113 and 2.292, which differ by 0.179. The least direct gap is only 1.40 eV in r²SCAN+rVV10, whose gaps are usually too narrow, so the electronic permittivity and the figures that grow with it may be too large. In our tests r²SCAN's ε∞ was 7% above measurement in GaAs, but 29% in Cu₂O, whose band edge has d states.", "For a field straight across the layers the static permittivity is 12.7. Of the 6.22 that the ions add to the mean permittivity, 1.93 comes from the vibration at 130 cm⁻¹ (kinetic energy 64% S and 31% Ba), 1.91 from that at 90 cm⁻¹ (45% Ba, 41% Se and 14% S) and 1.48 from that at 134 cm⁻¹ (75% S and 24% Ba). The polar vibrations' mean frequency, weighted by what each adds and taken over inverse squares, is 110 cm⁻¹.", "The lowest optical vibration's kinetic energy is 51% Ba, 36% Se and 12% S, and the highest one's 80% S and 20% Se.", "The lowest frequency is too near zero to tell whether the crystal would distort, since for such a vibration a real one under 20 cm⁻¹ can't be told from an imaginary one.", "The structure's symmetry forbids piezoelectricity."]}, "run_times": {"this_property": ["r²SCAN+rVV10 finite-difference Γ-point phonons with their ground state (6 atoms, 128 k-points): 39 s on 16 vCPUs (Intel Xeon).", "r²SCAN DFPT permittivity and Born charges with their ground state (6 atoms, 128 k-points, further k-points of its own for the field's response): 59 s on 16 vCPUs (Intel Xeon).", "Together these used 26 vCPU-minutes."]}}